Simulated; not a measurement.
{"formula": "MgZr4Zn5", "space_group": "P4/mmm", "property": "plasma frequency and Fermi velocity", "method": {"name": "r²SCAN", "program": "The DFT code and BoltzTraP2 26.3.1", "known_error": "In our tests on 28 metals, its plasma frequencies missed the measured ones by 13% in the median and were mostly too high, most of all in the magnets Fe and FeSn, at 1.7 and 2.6 times the measured."}, "notes": ["BoltzTraP2 interpolated the bands from 304 irreducible k-points. The sums over the Fermi surface are at 300 K, without spin–orbit coupling. The plasma frequency is Drude's, unscreened. All electrons are taken to have one mean free path λ, which isn't calculated. Correlations that make electrons heavier are left out."], "structure": {"cell": {"a": 3.301, "c": 16.686}, "sites": [["Mg", "1a", 0, 0, 0], ["Zr", "2g", 0, 0, 0.1964], ["Zr", "2g", 0, 0, 0.3997], ["Zn", "1d", 0.5, 0.5, 0.5], ["Zn", "2h", 0.5, 0.5, 0.098], ["Zn", "2h", 0.5, 0.5, 0.3001]], "relaxed_in": "r²SCAN", "starting_structure": "a calculated one from the Alexandria database"}, "values": {"plasma_frequency_eV": 2.62, "rms_fermi_velocity_1e5_m_per_s": 3.71, "resistivity_times_mean_free_path_1e-16_ohm_m2": 29.8, "lowest_plasma_frequency_eV": 1.72, "highest_plasma_frequency_eV": 2.97, "resistivity_times_mean_free_path_along_best_axis_1e-16_ohm_m2": 23.6, "resistivity_times_mean_free_path_along_worst_axis_1e-16_ohm_m2": 63.9}, "ground_state": {"method": "r²SCAN", "program": "dft", "energy_above_hull_meV_per_atom": 47, "magnetic_order": "none"}, "notes_on_the_results": {"notes": ["The plasma frequency is 2.97 eV in the ab plane and 1.72 along c, with a root mean square of 2.62. On their own k-mesh, these sums have 0.35 states per eV and atom at the Fermi level.", "The resistivity times λ is 23.6 × 10⁻¹⁶ Ω m² in the ab plane and 63.9 along c, with a harmonic mean of 29.8."]}, "run_times": {"this_property": ["r²SCAN single point with band energies (10 atoms, 288 k-points, bands at 56 k-points): 20 s on 4 vCPUs (AMD EPYC).", "r²SCAN single point with band energies, 4 runs (10 atoms, 288 k-points): from 9 s (bands at 128 k-points) to 17 s (bands at 320 k-points) on 16 vCPUs (AMD EPYC), summing to 54 s.", "BoltzTraP2, band interpolation and Boltzmann transport, 3 runs (10 atoms): from 4 s (7 bands, 56 irreducible k-points) to 5 s (7 bands, 304 irreducible k-points) on 4 vCPUs (AMD EPYC), summing to 14 s.", "Together these used 17 vCPU-minutes."]}}